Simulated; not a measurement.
{"formula": "Fe3O4", "space_group": "Imma", "property": "magnetic ordering temperature, exchange couplings and magnons", "method": {"name": "r²SCAN linear response, with a classical Monte Carlo", "program": "The DFT code and UppASD 6.0.2", "known_error": "On insulators it came within a fifth of the measured ordering temperature for 10 of 16 in our first test, but within a quarter for only 3 of 11 in a second, where it gave 0.5 to 5 times the measured one."}, "notes": ["The spins are turned slightly, with all the electrons free to relax, and the energy is mapped on E = −Σ J e·e over pairs of unit vectors, so a positive J favours parallel spins.", "The response is on a k-mesh of 600 points, with 152 empty bands and a smearing of 0.1 eV.", "The response leaves out the U with which the crystal was relaxed.", "The Curie–Weiss temperature is much rougher than an ordering temperature, and can have the wrong sign where couplings compete.", "An element's sites are numbered as they come in the structure.", "The remaining notes are on the crystal's structure and ground state.", "In our tests on oxides, the gap in r²SCAN with a U missed measured ones by 0.5 eV on average, and was about as often too wide as too narrow.", "r²SCAN+U can choose the wrong magnetic order, or give one to a crystal that really has none.", "With a U, an order of the d orbitals can distort a crystal far more than it really does."], "structure": {"cell": {"a": 5.914, "b": 5.979, "c": 8.506}, "sites": [["Fe", "4a", 0, 0, 0], ["Fe", "4c", 0.25, 0.25, 0.25], ["Fe", "4e", 0, 0.25, 0.6309], ["O", "8h", 0, 0.0041, 0.2382], ["O", "8i", 0.2358, 0.25, 0.9982]], "relaxed_in": "r²SCAN+U (U = 2.5 eV on Fe)", "starting_structure": "a measured one from the Crystallography Open Database"}, "values": {"curie_temperature_K": null}, "measured": ["The measured magnetic order is ferrimagnetic, with the tetrahedral and octahedral sites' moments antiparallel (quoted by Mathon et al., arXiv:physics/0407014, 2004).", "The measured Curie temperature is 858 K (quoted by Ziese, arXiv:cond-mat/0111263, 2001).", "A real order can be non-collinear, or repeat over a longer distance than any of the few arrangements that are calculated."], "ground_state": {"method": "r²SCAN+U", "program": "dft", "energy_above_hull_meV_per_atom": 0, "magnetic_order": "ferrimagnetic"}, "notes_on_the_results": {"notes": ["Since this calculation closes the gap, none of the figures below is given as a value.", "In this calculation it is a metal, although the ground state has a gap, so what follows are a metal's couplings and may be far from the insulator's. Its spins are Fe3 4.55, Fe1 4.36 and Fe2 4.18 μB, with what they induce around them.", "The chief couplings in meV, each with the first atom's number of such neighbours and how their spins lie: Fe2–Fe2 +17.2 (2 at 2.96 Å, parallel); Fe1–Fe1 +30.2 (2 at 2.99 Å, parallel); Fe1–Fe2 +18.2 (4 at 2.99 Å, parallel); Fe3–Fe1 −38.0 (2 at 3.48 Å, opposed), −29.4 (4 at 3.50 Å, opposed); Fe3–Fe2 −27.6 (4 at 3.49 Å, opposed), −21.5 (2 at 3.56 Å, opposed).", "All of one atom's couplings add up to: Fe3 +343, Fe1 +316, Fe2 +249 meV. In such a sum each counts as positive where it favours this order. The model fades them out between 7 and 14 Å, and each sum is of the faded ones, though the chief couplings are given whole. In the model, parallel spins lie 230 meV per spin above this order, with the structure held.", "In the model this order is stable against every small turn, so no spiral, canting or other order lies lower.", "In a classical Monte Carlo (UppASD) it orders at 937 K, against 1190 K in mean field. The Curie–Weiss temperature is −641 K. In a ferrimagnet the Curie–Weiss temperature describes only the susceptibility far above the transition, and says little about the transition itself.", "Magnons, by UppASD's linear spin-wave theory without anisotropy: their band is 176 meV wide, and the stiffness D of ħω = Dq² is 817 meV Å². That is an exchange stiffness A of 17 pJ/m. The higher magnons would be broadened by the electrons' spin flips.", "The remaining notes are on the crystal's structure and ground state.", "The crystal's relaxation began in space group Fd-3m with 14 atoms in the primitive cell, and didn't keep that symmetry."]}, "run_times": {"this_property": ["r²SCAN single point (14 atoms, 5×5×5 k-mesh, spin-polarised, light settings): 32 s on 4 vCPUs (AMD EPYC).", "r²SCAN single point with exchange couplings (14 atoms, 600 k-points, spin-polarised): 41 min on 16 vCPUs (AMD EPYC).", "UppASD, classical Heisenberg Monte Carlo temperature scan with the model's ground state and spin waves (6 spins and 1,434 couplings per cell, supercells of some thousands of spins): 25 s on 16 vCPUs (AMD EPYC).", "Together these used 11 vCPU-hours."]}}